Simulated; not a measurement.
{"formula": "B", "space_group": "R-3m", "property": "self-trapping of a carrier as a small polaron", "of": {"carrier": "hole"}, "method": {"name": "r²SCAN supercell at one k-point, searched from several distortions in PBEsol, with the carrier's self-interaction avoided by taking its energy from an orbital of the distorted, neutral cell and its forces from a run with a twentieth of it", "program": "VASP 6.6.1, with our DFT code for the permittivities", "known_error": "In 34 cases in oxides and halides, of which only three were free holes, it agreed with measurement on whether a carrier traps itself."}, "notes": ["The remaining notes are on the crystal's structure and ground state.", "The gap in r²SCAN is typically 20 to 30% too narrow, by our tests."], "caution": "The crystal's structure or ground state is in some doubt; see the notes after the results.", "values": {"trapping_energy_eV": 0.0}, "structure": {"cell": {"a": 4.899, "c": 12.514}, "sites": [["B", "18h", 0.1185, 0.8815, 0.3914], ["B", "18h", 0.1371, 0.8629, 0.1424]], "relaxed_in": "r²SCAN", "starting_structure": "a measured one from the Crystallography Open Database"}, "ground_state": {"method": "r²SCAN", "program": "our DFT code", "energy_above_hull_meV_per_atom": 0, "magnetic_order": "none"}, "notes_on_the_results": {"notes": ["The supercell has 96 atoms, and its images lie 9.8 Å apart. In that cell, at one mean-value k-point, away from Γ, VASP relaxed four starting distortions with PBEsol, in which none bound the hole, and then the likeliest of them with r²SCAN. In r²SCAN, at that k-point, the undistorted cell's highest filled orbital is 100% on B, counting only what lies within spheres about the atoms.", "No self-trapped hole was found. From the likeliest starting structure it spread too far to count as localised in both functionals, even when the forces that it exerts on the atoms were artificially increased. So the trapping energy is given as 0. A large polaron, wider than the cell, isn't ruled out.", "The remaining notes are on the crystal's structure and ground state.", "Learned potentials relaxed some other structures of this formula and put them higher, and DFT didn't calculate them, so one may still be lower."]}, "run_times": {"this_property": ["Our DFT code, r²SCAN single point (12 atoms, 5×5×5 k-mesh): 3 s on 4 vCPUs (AMD EPYC).", "Our DFT code, r²SCAN DFPT Γ-point phonons, permittivity and Born charges with their ground state (12 atoms, 6×6×6 k-mesh, 6×6×6 k-mesh for the density and further k-points of its own for the field's response): 7 s on 16 vCPUs (AMD EPYC)."]}}